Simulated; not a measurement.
{"formula": "SiC", "space_group": "P3m1", "property": "Seebeck coefficient against doping and temperature", "of": {"carriers": "holes"}, "method": {"name": "Boltzmann equation at a constant relaxation time, on HSE06's bands with spin–orbit coupling, as our own script fitted them to its levels and r²SCAN's", "program": "Our DFT code and BoltzTraP2 26.3.1", "known_error": "In our only tests with gaps over 1 eV in r²SCAN, on three oxides and TiCoSb, whose gaps reach 2.2 eV, it fell short of all 14 measured coefficients, typically by a third. Our checks add no k-points between the lines that a note describes, so a value can occasionally be off by several times what they show, above all where many bands cross near an edge, as in a supercell."}, "notes": ["Each mass is that of one parabolic band with as many holes and the same conductivity or Seebeck coefficient.", "The values without an axis are for grains of all orientations side by side.", "While one sign of carrier conducts, the coefficient depends on how the relaxation time changes with energy, and not on its length. The second set of values has scattering in proportion to the density of states, which in doped crystals missed measurements by more, nearly always falling short, and sometimes had the wrong sign.", "The highest power factor is sought among the dopings of 10¹⁷ to 10²¹ per cm³ that give the coefficient the carriers' own sign, and leave the Fermi level within 0.5 eV of the gap.", "Doping only moves the Fermi level in the static crystal's bands, which is crude at 10²¹ per cm³. Phonon drag and polarons are left out, and whether the crystal can be so doped or so heated isn't calculated.", "The remaining notes are on the crystal's structure and ground state.", "The gap in r²SCAN is typically 20 to 30% too narrow, by our tests."], "caution": "The crystal's structure or ground state is in some doubt; see the notes after the results.", "structure": {"cell": {"a": 3.078, "c": 25.182}, "sites": [["Si", "1a", 0, 0, 0], ["Si", "1a", 0, 0, 0.2001], ["Si", "1a", 0, 0, 0.4001], ["Si", "1a", 0, 0, 0.6002], ["Si", "1b", "1/3", "2/3", 0.1001], ["Si", "1b", "1/3", "2/3", 0.5002], ["Si", "1b", "1/3", "2/3", 0.8001], ["Si", "1c", "2/3", "1/3", 0.3001], ["Si", "1c", "2/3", "1/3", 0.7], ["Si", "1c", "2/3", "1/3", 0.9001], ["C", "1a", 0, 0, 0.075], ["C", "1a", 0, 0, 0.275], ["C", "1a", 0, 0, 0.4751], ["C", "1a", 0, 0, 0.6752], ["C", "1b", "1/3", "2/3", 0.1753], ["C", "1b", "1/3", "2/3", 0.5754], ["C", "1b", "1/3", "2/3", 0.8753], ["C", "1c", "2/3", "1/3", 0.3753], ["C", "1c", "2/3", "1/3", 0.775], ["C", "1c", "2/3", "1/3", 0.9751]], "relaxed_in": "r²SCAN", "starting_structure": "a measured one from the Crystallography Open Database"}, "values": {"net_doping_per_cm3": [1e+18, 1e+19, 1e+20, 1e+21], "seebeck_coefficient_microvolt_per_K": {"300 K": [596, 399, 209, 68], "600 K": [688, 490, 294, 118], "900 K": [738, 539, 342, 156]}, "seebeck_coefficient_with_scattering_by_density_of_states_microvolt_per_K": {"300 K": [548, 352, 165, 48], "600 K": [639, 441, 247, 86], "900 K": [690, 492, 296, 119]}, "seebeck_coefficient_by_axis_microvolt_per_K": {"a": {"300 K": [596, 398, 206, 66], "600 K": [686, 487, 292, 120], "900 K": [739, 540, 344, 160]}, "c": {"300 K": [596, 400, null, null], "600 K": [null, null, null, null], "900 K": [null, null, null, null]}}, "conductivity_over_relaxation_time_1e18_per_ohm_m_s": {"300 K": [0.019, 0.2, 2.0, 21], "600 K": [0.02, 0.2, 2.0, 20], "900 K": [0.02, 0.2, 2.0, null]}, "conductivity_over_relaxation_time_by_axis_1e18_per_ohm_m_s": {"a": {"300 K": [0.023, 0.23, 2.4, 23], "600 K": [0.024, 0.24, 2.4, 23], "900 K": [0.023, 0.23, 2.3, 23]}, "c": {"300 K": [0.012, 0.12, null, null], "600 K": [null, null, null, null], "900 K": [null, null, null, null]}}, "fermi_level_below_the_valence_band_top_eV": {"300 K": [-0.11, -0.05, 0.02, 0.17], "600 K": [-0.28, -0.16, -0.03, 0.15], "900 K": [-0.47, -0.29, -0.1, 0.13]}, "conductivity_mass_in_electron_masses": {"300 K": [1.4, 1.4, 1.4, 1.4], "600 K": [1.4, 1.4, 1.4, 1.4], "900 K": [1.4, 1.4, 1.4, null]}, "seebeck_mass_in_electron_masses": {"300 K": [2.2, 2.2, 2.2, 2.3], "600 K": [2.2, 2.2, 2.3, 2.2], "900 K": [2.2, 2.2, 2.2, 2.1]}, "highest_power_factor_over_relaxation_time_1e10_W_per_m_K2_s": {"300 K": 11, "600 K": 29, "900 K": null}, "doping_at_that_power_factor_per_cm3": {"300 K": 4e+20, "600 K": 7e+20, "900 K": null}, "seebeck_coefficient_at_that_power_factor_microvolt_per_K": {"300 K": 116, "600 K": 141, "900 K": null}, "gap_of_these_bands_eV": 2.89}, "ground_state": {"method": "r²SCAN", "program": "our DFT code", "energy_above_hull_meV_per_atom": 0, "magnetic_order": "none"}, "notes_on_the_results": {"notes": ["The bands are r²SCAN's, corrected by a fit to HSE06's own levels at 37 k-points. Near the edges the fit misses a point that is left out of it by about 1 meV, on average.", "The bands have a gap of 2.89 eV, against a gap of 2.37 eV in r²SCAN with spin–orbit coupling.", "The sums count the calculated bands' states within 1.2 eV of the band edges, with BoltzTraP2's limit on the Fermi function's argument (fd._FD_XMAX) set to 60. For the second set, our script finds the mean squared velocity at each energy in bins of 0.005 meV, on up to eight randomly shifted k-meshes.", "BoltzTraP2 interpolated the bands from 662 k-points that symmetry leaves distinct, and misses further points near the edges by about 4 meV. The crystal's lattice planes lie up to 25.2 Å apart, so each k-point near a band edge was put on a line of 16 across the zone, at right angles to those planes. As a check, the sums were repeated with lines of half as many, and with a Fourier series that is smoother from one line to the next, each time with other random shifts. That changes the given tables of Seebeck coefficients and conductivities by 4% or less, with a coefficient's size taken as at least 86 μV/K and at most 500. Any that it changes by over 5%, or doesn't give, is null, as is an axis's coefficient wherever its conductivity is. So is any mass or power factor that rests on one, or itself changes by over 10%, or whose best doping isn't settled.", "The remaining notes are on the crystal's structure and ground state.", "Another structure of this formula is level with the crystal within the error of its estimate. The estimate rests on a stored DFT result in VASP's r²SCAN, shifted by a fit to the scale of our DFT code's r²SCAN. Only the shift depends on a structure that a learned potential relaxed."]}, "run_times": {"this_property": ["Our DFT code, r²SCAN+SOC single point with band energies, 9 runs (20 atoms, 64 k-points): from 11 s (bands at 6 k-points) to 5.0 min (bands at 136 k-points) on 16 vCPUs, summing to 12 min.", "Gaussian-process model of a hybrid's correction to the bands, 3 runs: 1 to 2 s each on 4 vCPUs (AMD EPYC), summing to 4 s.", "Our DFT code, HSE06+SOC single point with band energies, 2 runs (20 atoms, 36 k-points, light settings): 5.2 min (bands at 18 k-points) and 5.4 min (bands at 12 k-points) on 16 vCPUs (AMD EPYC).", "BoltzTraP2, band interpolation and Boltzmann transport, 3 runs (20 atoms, 50 bands): from 69 s (342 irreducible k-points) to 3.6 min (662 irreducible k-points) on 4 vCPUs (AMD EPYC), summing to 7.7 min.", "Together these used 6.5 vCPU-hours."]}}